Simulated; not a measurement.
{"formula": "Ta4MoFe", "space_group": "P4/mmm", "property": "orbital make-up of the electronic states", "method": {"name": "r²SCAN, with Löwdin's projections of the states", "program": "our DFT code", "known_error": "In our tests on 61 crystals, our DFT code and VASP agreed within 0.05 eV on a centre and 1 point on a share nine times in ten, but another choice of orbitals often changes a share by 10 to 60% of itself, and typically moves a centre by 0.1 eV, or by 0.3 for an early metal's d and 0.7 for a metal's p."}, "notes": ["Our DFT code projects the states on free atoms' orbitals, made orthogonal by Löwdin's method, and our own script averages over energy, so counts and shares are approximate.", "A shell's centre is the mean energy of the middle 80% of its filled states, over all its element's atoms, and its marks are the means around their 10% and 90% points. Its count includes its share of the bonds, so a formally empty shell has one too.", "Energies are from the Fermi level, and states are counted down to −12 eV, or −17 for Ta 5d and Mo 4d. A shell may have gaps between its marks, so its centre is a mean and needn't be a level. Weight in a distant band can pull a mark far out, and the centre too.", "Densities of states are of both spins, and are converged to about 5%, except beside narrow peaks and in dips. Those at the Fermi level are averaged over about 0.1 eV, so beside a steep edge they take in its tail.", "The rest of the states lies in shells that aren't named, such as most elements' outer s, or in no orbital, as between the atoms. Most metals' empty p shells aren't projected on, so their neighbours' counts and shares take in part of that weight.", "These states are calculated without spin–orbit coupling, which would split Ta 5d.", "The remaining notes are on the crystal's structure and ground state.", "r²SCAN puts the magnetic metals Cr, Fe and Co too low in energy beside many of their compounds, so one that has been made can seem unstable, most of all where that element is among its competing phases.", "r²SCAN can give a metal moments that are too large, or that the real one lacks, and can choose the wrong order."], "values": {"filled_shells": {"Ta 5d": {"electrons_per_atom": 4.0, "centre_eV": -2.2, "lower_mark_eV": -4.2, "upper_mark_eV": -0.6}, "Mo 4d": {"electrons_per_atom": 5.4, "centre_eV": -2.05, "lower_mark_eV": -4.0, "upper_mark_eV": -0.5}, "Fe 3d": {"electrons_per_atom": 6.8, "centre_eV": -2.11, "lower_mark_eV": -3.7, "upper_mark_eV": -0.8}}, "states_at_the_fermi_level_per_eV_per_atom": 0.57, "mean_states_per_eV_per_atom_in_ranges_from_the_fermi_level": {"−1.5 to 0 eV": 1.19, "−0.3 to 0 eV": 0.7, "0 to 0.3 eV": 0.54, "0 to 1.5 eV": 0.57}, "shares_at_the_fermi_level_percent": {"Ta 5d": 57, "Mo 4d": 13, "Fe 3d": 11, "the rest": 19}, "states_at_the_fermi_level_per_eV_per_atom_of_its_element": {"Ta 5d": 0.49, "Mo 4d": 0.45, "Fe 3d": 0.37}}, "structure": {"cell": {"a": 3.176, "c": 9.739}, "sites": [["Ta", "2g", 0, 0, 0.347], ["Ta", "2h", 0.5, 0.5, 0.1638], ["Mo", "1a", 0, 0, 0], ["Fe", "1d", 0.5, 0.5, 0.5]], "relaxed_in": "r²SCAN", "starting_structure": "a calculated one from the Alexandria database"}, "ground_state": {"method": "r²SCAN", "program": "our DFT code", "energy_above_hull_meV_per_atom": 17, "magnetic_order": "antiferromagnetic"}, "notes_on_the_results": {"notes": ["Within 1.5 eV of the Fermi level the density of states, per eV and atom and averaged over about 0.1 eV, is highest (1.56) at −1.35 eV. It stays above half of that from −2.83 to −0.23 eV, which reaches beyond those 1.5 eV. Within 1.5 eV of the Fermi level it is lowest (0.49) at +0.95 eV."]}, "run_times": {"this_property": ["Our DFT code, r²SCAN single point with density of states (12 atoms, 363 k-points, 1,764-point k-mesh for the density of states, spin-polarised): 36 s on 16 vCPUs (AMD EPYC)."]}}